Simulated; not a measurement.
{"formula": "SrCuCr2O8", "space_group": "P-1", "property": "electric field gradients and quadrupole couplings", "method": {"name": "r²SCAN+U (U = 3 eV on Cu and 1 eV on Cr)", "program": "dft", "known_error": "In our tests on 74 crystals, none a known magnet or with a U, 83 quadrupole couplings lay typically 10% from the measured ones, but small ones can be far off, and in four salts with nearly degenerate d orbitals Fe's Mössbauer splittings were mostly 1.6 to 3 times too large."}, "notes": ["The gradients are for atoms at rest. Vzz is the tensor's principal value of largest size. A coupling is the size of eQVzz/h, for the isotope's tabulated quadrupole moment Q (Stone, IAEA, INDC(NDS)-0833, 2021). A site's number counts its element's sites in the structure's order.", "The gradients are those of the magnetic state, whose order, uneven filling of the orbitals or slight distortion can give a site a gradient or an asymmetry that the structure's symmetry forbids. Where it makes a site's atoms differ, the largest is given. An NQR line leaves out the hyperfine field of that order, which would split it.", "The remaining notes are on the crystal's structure and ground state.", "In our tests on ten oxides and oxychlorides of divalent Cu, the gap in r²SCAN with a U missed measured ones by 0.4 eV on average, and was from 1.0 too narrow to 0.4 too wide.", "r²SCAN+U can choose the wrong magnetic order, or give one to a crystal that really has none.", "With a U, an order of the d orbitals can distort a crystal far more than it really does."], "caution": "The crystal's structure or ground state is in some doubt; see the notes after the results.", "structure": {"cell": {"a": 4.874, "b": 4.896, "c": 7.571, "alpha": 71.36, "beta": 87.84, "gamma": 62.09}, "sites": [["Sr", "1a", 0, 0, 0], ["Cu", "1f", 0.5, 0, 0.5], ["Cr", "2i", 0.2621, 0.4893, 0.7397], ["O", "2i", 0.0711, 0.4834, 0.3119], ["O", "2i", 0.2428, 0.8562, 0.6713], ["O", "2i", 0.3341, 0.3423, 0.9698], ["O", "2i", 0.4529, 0.7812, 0.3368]], "relaxed_in": "r²SCAN+U (U = 3 eV on Cu and 1 eV on Cr)", "starting_structure": "a calculated one from the Alexandria database"}, "values": {"sites": {"Sr": {"Vzz_1e21_V_per_m2": -2.55, "asymmetry": 0.41, "isotope": "87Sr", "quadrupole_coupling_size_MHz": 18.8, "highest_NQR_line_MHz": 3.09}, "Cu": {"Vzz_1e21_V_per_m2": -20.0, "asymmetry": 0.06, "Vzz_axis": "at 89° to its shortest bond (to O)", "isotope": "63Cu", "quadrupole_coupling_size_MHz": 106, "highest_NQR_line_MHz": 53.1}, "Cr": {"Vzz_1e21_V_per_m2": 2.76, "asymmetry": 0.76, "isotope": "53Cr", "quadrupole_coupling_size_MHz": 10.0, "highest_NQR_line_MHz": 5.47}, "O1": {"Vzz_1e21_V_per_m2": 2.57, "asymmetry": 0.26, "isotope": "17O", "quadrupole_coupling_size_MHz": 1.59, "highest_NQR_line_MHz": 0.472}, "O2": {"Vzz_1e21_V_per_m2": 4.75, "asymmetry": 0.72, "isotope": "17O", "quadrupole_coupling_size_MHz": 2.94, "highest_NQR_line_MHz": 0.815}, "O3": {"Vzz_1e21_V_per_m2": 3.1, "asymmetry": 0.21, "isotope": "17O", "quadrupole_coupling_size_MHz": 1.92, "highest_NQR_line_MHz": 0.57}, "O4": {"Vzz_1e21_V_per_m2": 4.1, "asymmetry": 0.37, "isotope": "17O", "quadrupole_coupling_size_MHz": 2.54, "highest_NQR_line_MHz": 0.742}}}, "ground_state": {"method": "r²SCAN+U", "program": "dft", "energy_above_hull_meV_per_atom": 60, "magnetic_order": "ferromagnetic", "kind_of_order_is_decided_in_this_method": false}, "notes_on_the_results": {"notes": ["By Löwdin's projections, Cu's d orbitals hold 9.20 electrons, and dxy + dx²−y² − (dxz + dyz)/2 − dz² is −0.68, with z along the axis of Vzz. These counts move charge from anions to cations, so they compare only between sites with like neighbours, and to about 0.03 electron. A positive imbalance makes Vzz more positive, but uneven p orbitals, which aren't counted, often outweigh it.", "The remaining notes are on the crystal's structure and ground state.", "The crystal's relaxation began in space group R-3 with 12 atoms in the primitive cell, and didn't keep that symmetry.", "The magnetic order is undecided, since the lowest states are too close to rank with confidence.", "The electrons with a U may settle in several states, and this is the lowest that a search found in this cell."]}, "run_times": {"this_property": ["r²SCAN+U single point with electric field gradients (12 atoms, 288 k-points, spin-polarised): 36 s on 16 vCPUs (AMD EPYC).", "r²SCAN+U single point (12 atoms, 288 k-points, spin-polarised): 40 s on 16 vCPUs (AMD EPYC).", "Together these used 20 vCPU-minutes."]}}